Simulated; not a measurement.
{"formula": "Hf2ON2", "space_group": "P1", "property": "refractive index and optical absorption", "method": {"name": "r²SCAN by independent particles, moved to HSE06's gap, without excitons, local fields, phonons or spin–orbit coupling", "program": "dft", "known_error": "In our tests on 54 crystals with direct gaps over 1.2 eV, it missed the refractive index measured below the gap by 3% on average, while Abbe numbers were about a quarter too high, and absorption near the edge was often only half the measured."}, "notes": ["The onsets share the error of HSE06's gap. In our tests on 150 semiconductors to which it gave 1 to 4 eV, HSE06 missed the measured gap by 0.3 eV on average, and was up to about 1 eV too narrow in ionic ones.", "The remaining notes are on the crystal's structure and ground state.", "The gap in r²SCAN is typically 20 to 30% too narrow, by our tests."], "structure": {"cell": {"a": 8.689, "b": 8.705, "c": 8.704, "alpha": 109.6, "beta": 109.45, "gamma": 109.24}, "sites": [["Hf", "1a", 0, 0, 0], ["Hf", "1a", 0.0036, 0.509, 0.5024], ["Hf", "1a", 0.0485, 0.2622, 0.7332], ["Hf", "1a", 0.2193, 0.4714, 0.1884], ["Hf", "1a", 0.2426, 0.21, 0.4716], ["Hf", "1a", 0.2614, 0.7278, 0.9696], ["Hf", "1a", 0.2842, 0.9717, 0.7633], ["Hf", "1a", 0.4716, 0.1842, 0.2251], ["Hf", "1a", 0.4976, 0.427, 0.9391], ["Hf", "1a", 0.5028, 0.9376, 0.4332], ["Hf", "1a", 0.5329, 0.755, 0.7152], ["Hf", "1a", 0.7135, 0.4679, 0.6879], ["Hf", "1a", 0.7543, 0.712, 0.4826], ["Hf", "1a", 0.7638, 0.2411, 0.983], ["Hf", "1a", 0.7929, 0.9817, 0.2628], ["Hf", "1a", 0.966, 0.6921, 0.2267], ["O", "1a", 0.2181, 0.737, 0.2147], ["O", "1a", 0.2675, 0.2728, 0.2509], ["O", "1a", 0.4764, 0.4942, 0.7071], ["O", "1a", 0.5198, 0.995, 0.7045], ["O", "1a", 0.7063, 0.6915, 0.2039], ["O", "1a", 0.7351, 0.9845, 0.0087], ["O", "1a", 0.7841, 0.9939, 0.5165], ["O", "1a", 0.9798, 0.4867, 0.7519], ["N", "1a", 0.0088, 0.2545, 0.4631], ["N", "1a", 0.023, 0.7732, 0.5079], ["N", "1a", 0.0232, 0.9498, 0.2317], ["N", "1a", 0.2067, 0.9504, 0.9643], ["N", "1a", 0.2442, 0.1803, 0.7019], ["N", "1a", 0.2885, 0.71, 0.7361], ["N", "1a", 0.2988, 0.4987, 0.9874], ["N", "1a", 0.4777, 0.6789, 0.4401], ["N", "1a", 0.4879, 0.1847, 0.4888], ["N", "1a", 0.5248, 0.9567, 0.2013], ["N", "1a", 0.5279, 0.2348, 0.0209], ["N", "1a", 0.7202, 0.4496, 0.4306], ["N", "1a", 0.7634, 0.4649, 0.9413], ["N", "1a", 0.7921, 0.7531, 0.7483], ["N", "1a", 0.9758, 0.2032, 0.9232], ["N", "1a", 0.9959, 0.4529, 0.2464]], "relaxed_in": "r²SCAN", "starting_structure": "a calculated one from the Materials Project"}, "values": {"refractive_index_at_long_wavelengths": 2.47, "electronic_permittivity": 6.12, "refractive_index_at_589_nm": 2.57, "refractive_index_at_589_nm_by_polarisation": {"at 30° from b": 2.56, "at 52° from a": 2.57, "at 40° from a": 2.58}, "birefringence_at_long_wavelengths": 0.016, "birefringence_at_589_nm": 0.018, "abbe_number": 21, "onset_of_direct_absorption_at_1_per_μm_eV": 3.73, "onset_above_band_gap_eV": 0.57, "onset_of_direct_absorption_at_10_per_μm_eV": 4.26, "direct_absorption_at_589_nm_per_μm": 0, "efficiency_of_an_ideal_solar_cell_0.5_μm_thick_by_direct_absorption_percent": 1.0}, "ground_state": {"method": "r²SCAN", "program": "dft", "energy_above_hull_meV_per_atom": 0, "magnetic_order": "none"}, "notes_on_the_results": {"notes": ["Every transition is moved up by 0.75 eV, which makes the least direct gap 3.25 eV, as in HSE06. The band gap in HSE06 is 3.17 eV, and without phonons nothing is absorbed between the two.", "The transition across r²SCAN's least direct gap, at Γ, is weak: its Kane energy 2|p|²/m is 0.05 eV, as a mean over polarisations. The first transition at that point whose mean Kane energy is 1 eV or more lies 1.58 eV higher.", "Direct absorption that is under 1 per μm, but can still matter in a thick piece, begins at the least direct gap of 3.25 eV.", "Some polarisation reaches 1 per μm at 3.45 eV, and at 3.85 eV all of them do, a spread of 0.40 eV. The first polarisation lies at 63° from a and the last at 25° from a, 83° apart.", "Up to 10 eV, the mean ε₂, smoothed by 0.1 eV, has peaks of 7.5 at 5.5 eV and 7.2 at 7.3 eV.", "Sunlight (AM1.5G) offers 1.2 mA/cm² above the band gap of 3.17 eV, of which a film 500 nm thick on a mirror, with no reflection at its front, absorbs 0.4 by direct transitions. With only the radiative loss of a perfect absorber with that gap, a film's efficiency would be 1.0%."]}, "run_times": {"this_property": ["HSE06 single point with band energies (40 atoms, 3×3×3 k-mesh, bands at 8 k-points): 2.2 min on 32 vCPUs (AMD EPYC).", "r²SCAN single point with independent-particle optics (40 atoms, 48 k-points, 464 bands, k·p interpolation between the k-points): 2.4 min on 16 vCPUs (AMD EPYC).", "r²SCAN single point with independent-particle optics (40 atoms, 48 k-points, 1 k-point for the optics, 141 empty bands): 1.7 min on 16 vCPUs (AMD EPYC).", "Together these used 2.3 vCPU-hours."]}}